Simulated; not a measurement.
{"formula": "ErVO4", "space_group": "I4_1/amd", "property": "elastic stiffness", "method": {"name": "r²SCAN, from the stresses under strains of about 1% with the atoms relaxed, at 0 K", "program": "our DFT code", "known_error": "In our tests of r²SCAN on semiconductors and insulators without moments, the bulk modulus was typically 6% from the measured one (167 crystals), and the shear modulus 4%, mostly too high (57)."}, "notes": ["The constants are the independent ones, in Voigt's notation, with x along a and y in the plane of a and b.", "The first three moduli are a polycrystal's, as Hill's means of Reuss's and Voigt's bounds, and they give the sound speeds and the Debye temperature. The hydrostatic bulk modulus is a single crystal's, in the limit of zero pressure. The minimum conductivity is Cahill's estimate of what vibrations alone would carry in the same solid fully disordered, at high temperature, and isn't the crystal's.", "An elastically stable crystal can still have unstable vibrations.", "With 4f held in the core, any softening from those electrons' order or their response to a strain is left out. In our tests on 19 such crystals of trivalent lanthanides, eight of them elements, the bulk modulus was typically 4% from the measured one.", "The remaining notes are on the crystal's structure and ground state.", "Er is calculated as trivalent, with its 4f electrons held in the core, so their moment and levels are left out. Its PAW file is pslibrary's, regenerated with an added f projector that was set by agreement with VASP.", "The gap in r²SCAN is usually too narrow, but the 4f levels that are left out, above all Pr's and Tb's, can really lie inside a wide gap, and make the real one narrower still."], "caution": "Some of these results are doubtful; see the notes after them.", "values": {"bulk_modulus_GPa": 150, "shear_modulus_GPa": 57.5, "young_modulus_GPa": 153, "poisson_ratio": 0.33, "elastically_stable": true, "elastic_constants_GPa": {"C11": 274, "C12": 54.9, "C13": 93.5, "C33": 336, "C44": 51.3, "C66": 21.0}, "density_g_per_cm3": 6.03, "hydrostatic_bulk_modulus_GPa": 148, "bulk_modulus_bounds_GPa": [148, 152], "shear_modulus_bounds_GPa": [47.4, 67.5], "universal_anisotropy_index": 2.2, "bulk_over_shear_modulus": 2.62, "young_moduli_along_x_y_z_GPa": [245, 245, 283], "linear_compressibilities_along_x_y_z_per_TPa": [2.6, 2.6, 1.53], "longitudinal_sound_speed_km_per_s": 6.13, "transverse_sound_speed_km_per_s": 3.09, "mean_sound_speed_km_per_s": 3.46, "debye_temperature_K": 439, "minimum_lattice_thermal_conductivity_W_per_m_K": 1.2}, "measured": ["The measured bulk modulus is 134 GPa, at room temperature, by x-ray diffraction under pressure, on a single crystal (Sánchez-Martín et al., Inorganic Chemistry, 2025).", "The measured elastic constants are C₁₁ = 256.6 GPa, C₁₂ = 53 ± 3 GPa, C₁₃ = 79 ± 6 GPa, C₃₃ = 313 GPa, C₄₄ = 50.1 GPa and C₆₆ = 17.7 ± 0.9 GPa, by Brillouin scattering, on a single crystal (quoted by Sánchez-Martín et al., arXiv:2602.22169, 2026). In a magnet, the spins and their domains can soften a measured modulus.", "A bulk modulus that is fitted to volumes under pressure depends on how fast the fit lets it rise with pressure, and can be off by several per cent. At room temperature it also tends to lie below its value at 0 K.", "Crystals usually soften as they warm, so a modulus that is measured at room temperature tends to lie below the true one at 0 K.", "Measured: C11 256.6 GPa (Brillouin scattering).", "Measured: C12 53 GPa (Brillouin scattering).", "Measured: C13 79 GPa (Brillouin scattering).", "Measured: C33 313 GPa (Brillouin scattering).", "Measured: C44 50.1 GPa (Brillouin scattering).", "Measured: C66 17.7 GPa (Brillouin scattering).", "Measured: bulk modulus 134 GPa (single crystal, single-crystal XRD in helium)."], "structure": {"origin_choice": 2, "cell": {"a": 7.06, "c": 6.233}, "sites": [["Er", "4a", 0, 0.75, 0.125], ["V", "4b", 0, 0.25, 0.375], ["O", "16h", 0, 0.0646, 0.1996]], "relaxed_in": "r²SCAN", "starting_structure": "a measured one from the Crystallography Open Database"}, "ground_state": {"method": "r²SCAN", "program": "our DFT code", "energy_above_hull_meV_per_atom": 0, "magnetic_order_without_4f_moments": "none"}, "notes_on_the_results": {"notes": ["The crystal is so anisotropic that its polycrystal's shear modulus, and what follows from that, is only a rough guide."]}, "run_times": {"this_property": ["Our DFT code, r²SCAN relaxation in a fixed cell for the elastic constants, 3 runs (12 atoms, 5×5×5 k-mesh): from 20 s to 28 s (both of those: 5 steps) on 4 vCPUs (Intel Xeon), summing to 68 s.", "Our DFT code, r²SCAN relaxation in a fixed cell for the elastic constants (12 atoms, 5×5×5 k-mesh, 4 steps): 7 s on 16 vCPUs (AMD EPYC).", "Together these used 6.4 vCPU-minutes."]}}